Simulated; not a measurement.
{"material": "AuCu on GaN(0001)", "family": "contacts to nitride semiconductors", "design": {"semiconductor": "GaN", "face": "(0001)", "contact": "AuCu"}, "name": "AuCu on GaN(0001)", "semiconductor": "GaN", "semiconductor_face": "(0001)", "contact": "AuCu", "contact_structure": "relaxed from COD 9004223", "contact_space_group": "P4/mmm", "spin": "none, so any magnetic order is left out", "terminating_element": null, "segregated_element": null, "method": "Periodic cells of alternating semiconductor and contact, each with two interfaces and its own orientation of the contact, which takes the strain. The learned potential PET-MAD chose each cell's endings and arrangement. Our DFT code then relaxed all but the semiconductor's middle in r²SCAN (PAW, 480 eV). A barrier joins r²SCAN's Fermi level to the bulk's HSE06 band edges through the electrostatic potential in that middle, with spin–orbit coupling in the valence edge. It is the named face's, and the interface energy is the mean of that face's and the opposite one's. The interface energy is against the bulk semiconductor and the strained contact, whose strain energy is the learned potential's, at the chemical potentials given, and against the pure element for any added atoms. A relaxation has settled once its forces are under 0.12 eV/Å and the next step promises under 0.03 eV, or once they are under 0.35 eV/Å and two steps have gained under 0.03 eV.", "check_against_measurements": {"summary": "This method failed its comparison with measurements on such contacts. Against published electron barriers of 13 contacts on GaN and AlN, it was 1.16 eV off (root mean square), though studies of n-type and p-type layers differ by more than that among themselves. Within one study, the difference between two contacts was 1.00 eV off, which is worse than the 0.42 eV of predicting none. AlGaN₂, BN, most compounds and interface energies are unchecked. That comparison came before the search was made to favour stoichiometric faces, and a rerun of most of its cases was still worse than predicting none. The calculated gaps of GaN and AlN are 3.15 and 5.61 eV, against a measured 3.43 (Liu et al., MRS Proceedings) and 6.02 (Physical Review B 82, 075208, 2010). So these values are this method's, and aren't known to be a real contact's.", "properties": {}}, "notes": ["on this polar face the barrier is rough, as the potential's slope in the semiconductor's middle is followed in a straight line to the face", "every interface is clean and at 0 K; the search lets the outer 3 to 4 Å of each crystal mix, which for a reactive metal can take up most or all of the contact, as that may be only 11 Å thick", "the search is short and can miss the lowest arrangement, and the barriers have no image lowering or band bending", "the k-mesh is shifted to leave out the zone's centre, so states at a band's very edge aren't sampled; a negative barrier means that the Fermi level lies in the band, and its size is rough", "VASP supplied the band edges' small steps from the k-mesh to the true extrema, and the spin–orbit shift", "the search could add or remove outer atoms, so the element that meets the contact needn't be the one that usually ends this face"], "electron_barrier_eV": 1.05, "hole_barrier_eV": 2.1, "hse06_band_gap_eV": 3.15, "interface_energy_J_per_m2": 1.36, "values_are": "means over the cells", "cells_without_a_result": 0, "barrier_standard_error_eV": 0.14, "barrier_standard_error_is": "from the 0.27 eV by which such a contact's cells usually scatter", "chemical_potentials_against_the_elements_eV": {"Ga": -0.65, "N": -0.65, "Au": -0.06, "Cu": -0.06}, "cells": [{"contact_face": "(101)", "contact_strains_percent": [5.7, -4.3], "area_angstrom2": 26.4, "formula": "Au13Cu9Ga27N24", "electron_barrier_eV": 1.02, "hole_barrier_eV": 2.13, "interface_energy_J_per_m2": 1.19, "rough_electron_barrier_at_the_opposite_face_eV": 0.79, "k_mesh": [6, 6, 1], "largest_force_eV_per_angstrom": 0.086, "relaxation_settled": true, "thickest_mixed_layer_angstrom": 0.0, "contact_atoms": 22, "contact_atoms_over_3.6_angstrom_from_the_semiconductors": 16, "structure_from_the_learned_potential": {"lattice_angstrom": [[0.0, 5.523, 0.0], [-4.783, -2.761, 0.0], [0.335, -1.56, 36.046]], "species": ["Cu", "Au", "Cu", "Au", "Au", "Au", "Ga", "Ga", "Ga", "N", "N", "N", "Ga", "Ga", "Ga", "N", "N", "N", "Ga", "Ga", "Ga", "N", "N", "N", "Ga", "Ga", "Ga", "N", "N", "N", "Ga", "Ga", "Ga", "N", "N", "N", "Ga", "Ga", "Ga", "N", "N", "N", "Ga", "Ga", "Ga", "N", "N", "N", "Ga", "Ga", "Ga", "N", "N", "N", "Ga", "Ga", "Ga", "Au", "Au", "Au", "Cu", "Cu", "Cu", "Au", "Au", "Au", "Au", "Cu", "Cu", "Au", "Au", "Cu", "Cu"], "cartesian_positions_angstrom": [[-1.588, 3.665, -13.781], [-3.951, -0.486, -13.816], [-3.973, 2.286, -13.779], [-1.547, 0.866, -13.783], [-0.065, 3.757, -11.602], [-3.15, 3.584, -11.604], [-0.191, 1.725, -10.068], [-2.958, 1.661, -10.033], [-1.639, -0.635, -10.032], [-4.779, -0.919, -8.111], [-3.185, 1.839, -8.097], [-1.594, -0.918, -8.095], [-1.589, 2.767, -7.455], [-4.774, 2.761, -7.456], [-3.195, -0.004, -7.444], [-3.189, -0.0, -5.506], [0.002, 0.001, -5.514], [-1.592, 2.762, -5.513], [0.0, 1.841, -4.861], [-1.592, -0.92, -4.862], [-3.186, 1.843, -4.862], [0.0, 1.841, -2.917], [-1.594, -0.92, -2.917], [-3.188, 1.841, -2.917], [-3.188, 0.0, -2.277], [0.0, 0.0, -2.277], [-1.594, 2.761, -2.277], [-3.188, 0.0, -0.32], [0.0, 0.0, -0.32], [-1.594, 2.761, -0.32], [0.0, 1.841, 0.32], [-1.594, -0.92, 0.32], [-3.188, 1.841, 0.32], [0.0, 1.841, 2.277], [-1.594, -0.92, 2.277], [-3.188, 1.841, 2.277], [-3.188, 0.0, 2.917], [0.0, 0.0, 2.917], [-1.594, 2.761, 2.917], [-3.189, -0.002, 4.878], [-0.001, -0.001, 4.874], [-1.595, 2.76, 4.879], [0.0, 1.837, 5.502], [-1.592, -0.92, 5.503], [-3.191, 1.841, 5.501], [-0.001, 1.832, 7.469], [-3.195, 1.842, 7.468], [-1.591, -0.92, 7.472], [-1.596, 2.758, 8.076], [-3.191, -0.0, 8.077], [-0.0, -0.002, 8.105], [-1.597, 2.754, 10.033], [-3.193, 0.0, 10.038], [-0.002, -0.004, 10.11], [-1.612, -0.934, 10.695], [-4.786, -0.906, 10.707], [-3.176, 1.832, 10.716], [-2.363, -1.382, 13.096], [-0.033, 2.671, 13.165], [-2.481, 1.386, 13.175], [-0.017, -0.048, 13.328], [-3.985, 1.288, 15.485], [-1.559, 2.671, 15.519], [-3.959, -1.462, 15.576], [-1.582, -0.042, 15.577], [-3.048, 2.474, 17.776], [-0.652, 3.852, 17.768], [-3.048, -0.282, 17.793], [-0.659, 1.096, 17.798], [-2.155, 0.924, 20.022], [-4.532, -0.479, 20.018], [-2.131, 3.676, 20.012], [-4.546, 2.284, 20.015]]}, "structure_relaxed_in_r2scan": {"lattice_angstrom": [[0.0, 5.523, 0.0], [-4.783, -2.761, 0.0], [0.291, -1.535, 35.999]], "species": ["Cu", "Au", "Cu", "Au", "Au", "Au", "Ga", "Ga", "Ga", "N", "N", "N", "Ga", "Ga", "Ga", "N", "N", "N", "Ga", "Ga", "Ga", "N", "N", "N", "Ga", "Ga", "Ga", "N", "N", "N", "Ga", "Ga", "Ga", "N", "N", "N", "Ga", "Ga", "Ga", "N", "N", "N", "Ga", "Ga", "Ga", "N", "N", "N", "Ga", "Ga", "Ga", "N", "N", "N", "Ga", "Ga", "Ga", "Au", "Au", "Au", "Cu", "Cu", "Cu", "Au", "Au", "Au", "Au", "Cu", "Cu", "Au", "Au", "Cu", "Cu"], "cartesian_positions_angstrom": [[-1.599, 3.644, -13.794], [-3.967, -0.494, -13.819], [-3.975, 2.282, -13.796], [-1.552, 0.839, -13.787], [-0.084, 3.766, -11.606], [-3.157, 3.582, -11.61], [-0.182, 1.739, -10.077], [-2.966, 1.654, -10.038], [-1.656, -0.624, -10.035], [-4.783, -0.916, -8.108], [-3.185, 1.839, -8.092], [-1.598, -0.913, -8.091], [-1.592, 2.77, -7.463], [-4.776, 2.763, -7.464], [-3.197, -0.001, -7.446], [-3.191, 0.0, -5.501], [0.002, 0.002, -5.511], [-1.593, 2.764, -5.51], [-0.002, 1.841, -4.865], [-1.592, -0.919, -4.867], [-3.188, 1.844, -4.867], [0.0, 1.841, -2.917], [-1.594, -0.92, -2.917], [-3.188, 1.841, -2.917], [-3.188, 0.0, -2.277], [0.0, 0.0, -2.277], [-1.594, 2.761, -2.277], [-3.188, 0.0, -0.32], [0.0, 0.0, -0.32], [-1.594, 2.761, -0.32], [0.0, 1.841, 0.32], [-1.594, -0.92, 0.32], [-3.188, 1.841, 0.32], [0.0, 1.841, 2.277], [-1.594, -0.92, 2.277], [-3.188, 1.841, 2.277], [-3.188, 0.0, 2.917], [0.0, 0.0, 2.917], [-1.594, 2.761, 2.917], [-3.185, -0.001, 4.874], [0.003, -0.001, 4.869], [-1.591, 2.76, 4.874], [0.003, 1.836, 5.508], [-1.588, -0.92, 5.51], [-3.188, 1.842, 5.507], [0.006, 1.831, 7.464], [-3.189, 1.843, 7.463], [-1.582, -0.919, 7.467], [-1.588, 2.757, 8.089], [-3.184, -0.0, 8.088], [0.008, -0.002, 8.121], [-1.585, 2.755, 10.036], [-3.182, 0.001, 10.034], [0.012, -0.002, 10.112], [-1.6, -0.932, 10.71], [-4.772, -0.904, 10.737], [-3.162, 1.829, 10.736], [-2.342, -1.347, 13.097], [-0.029, 2.671, 13.168], [-2.486, 1.413, 13.179], [-0.005, -0.036, 13.32], [-3.993, 1.278, 15.481], [-1.564, 2.669, 15.506], [-3.964, -1.462, 15.576], [-1.587, -0.036, 15.582], [-3.051, 2.44, 17.736], [-0.668, 3.836, 17.74], [-3.062, -0.307, 17.784], [-0.654, 1.073, 17.788], [-2.182, 0.897, 19.985], [-4.575, -0.481, 19.984], [-2.178, 3.658, 19.962], [-4.57, 2.278, 19.965]]}}, {"contact_face": "(001)", "contact_strains_percent": [-3.4, -4.3], "area_angstrom2": 61.6, "formula": "Au32Cu25Ga60N56", "electron_barrier_eV": 0.94, "hole_barrier_eV": 2.21, "interface_energy_J_per_m2": 1.38, "rough_electron_barrier_at_the_opposite_face_eV": 2.23, "k_mesh": [6, 2, 1], "largest_force_eV_per_angstrom": 0.103, "relaxation_settled": true, "thickest_mixed_layer_angstrom": 0.2, "contact_atoms": 57, "contact_atoms_over_3.6_angstrom_from_the_semiconductors": 40, "structure_from_the_learned_potential": {"lattice_angstrom": [[0.0, 5.523, 0.0], [-11.159, -2.761, 0.0], [-1.434, 1.226, 36.233]], "species": ["Cu", "Cu", "Cu", "Cu", "Cu", "Cu", "Cu", "Cu", "Au", "Au", "Au", "Au", "Au", "Au", "Au", "Au", "Ga", "Ga", "Ga", "Ga", "Cu", "N", "N", "N", "N", "N", "N", "N", "Ga", "Ga", "Ga", "Ga", "Ga", "Ga", "Ga", "N", "N", "N", "N", "N", "N", "N", "Ga", "Ga", "Ga", "Ga", "Ga", "Ga", "Ga", "N", "N", "N", "N", "N", "N", "N", "Ga", "Ga", "Ga", "Ga", "Ga", "Ga", "Ga", "N", "N", "N", "N", "N", "N", "N", "Ga", "Ga", "Ga", "Ga", "Ga", "Ga", "Ga", "N", "N", "N", "N", "N", "N", "N", "Ga", "Ga", "Ga", "Ga", "Ga", "Ga", "Ga", "N", "N", "N", "N", "N", "N", "N", "Ga", "Ga", "Ga", "Ga", "Ga", "Ga", "Ga", "N", "N", "N", "N", "N", "N", "N", "Ga", "Ga", "Ga", "Ga", "Ga", "Ga", "Ga", "N", "N", "N", "N", "N", "N", "N", "Ga", "Ga", "Ga", "Ga", "Ga", "Ga", "Ga", "Au", "Au", "Au", "Au", "Au", "Au", "Au", "Au", "Cu", "Cu", "Cu", "Cu", "Cu", "Cu", "Cu", "Cu", "Au", "Au", "Au", "Au", "Au", "Au", "Au", "Au", "Cu", "Cu", "Cu", "Cu", "Cu", "Cu", "Cu", "Cu", "Au", "Au", "Au", "Au", "Au", "Au", "Au", "Au"], "cartesian_positions_angstrom": [[-3.045, 1.848, -13.706], [-0.143, 1.849, -13.706], [-5.745, 1.797, -13.71], [-8.602, -0.961, -13.709], [-5.724, -0.965, -13.682], [-8.623, 1.794, -13.682], [-3.071, 4.505, -13.662], [-0.118, 4.505, -13.661], [-1.594, 0.412, -12.058], [-7.186, 0.422, -11.868], [-7.163, 3.182, -11.873], [-1.596, 3.18, -11.713], [-4.39, 3.188, -11.678], [-9.96, 0.429, -11.676], [-9.937, -2.378, -11.689], [-4.412, 0.381, -11.688], [-6.073, 1.798, -10.013], [-8.271, -0.968, -10.012], [-3.026, 1.712, -9.968], [-0.16, 1.713, -9.968], [-1.597, 4.913, -9.803], [-8.0, -0.926, -8.146], [-6.344, 1.835, -8.146], [-3.173, 1.837, -8.079], [-0.012, 1.836, -8.08], [-4.78, -0.916, -8.073], [-9.563, 1.846, -8.074], [-1.592, 4.617, -7.964], [-8.004, 2.723, -7.509], [-6.339, -0.038, -7.51], [-4.767, 2.826, -7.476], [-9.577, 0.065, -7.476], [-3.235, -0.035, -7.436], [-11.108, 2.726, -7.436], [-1.592, 2.78, -7.423], [-9.566, -0.01, -5.512], [-6.397, 0.004, -5.533], [-7.949, 2.765, -5.533], [-3.193, 0.008, -5.474], [-4.779, 2.751, -5.512], [0.008, 0.008, -5.475], [-1.593, 2.758, -5.484], [0.006, 1.84, -4.863], [-7.971, -0.924, -4.881], [-9.551, 1.842, -4.885], [-4.794, -0.92, -4.885], [-6.373, 1.837, -4.88], [-1.592, 4.613, -4.87], [-3.192, 1.84, -4.863], [0.0, 1.841, -2.917], [-7.971, -0.92, -2.917], [-9.565, 1.841, -2.917], [-4.783, -0.92, -2.917], [-6.377, 1.841, -2.917], [-1.594, 4.602, -2.917], [-3.188, 1.841, -2.917], [-9.565, 0.0, -2.277], [-6.377, 0.0, -2.277], [-7.971, 2.761, -2.277], [-3.188, 0.0, -2.277], [-4.783, 2.761, -2.277], [0.0, 0.0, -2.277], [-1.594, 2.761, -2.277], [-9.565, 0.0, -0.32], [-6.377, 0.0, -0.32], [-7.971, 2.761, -0.32], [-3.188, 0.0, -0.32], [-4.783, 2.761, -0.32], [0.0, 0.0, -0.32], [-1.594, 2.761, -0.32], [0.0, 1.841, 0.32], [-7.971, -0.92, 0.32], [-9.565, 1.841, 0.32], [-4.783, -0.92, 0.32], [-6.377, 1.841, 0.32], [-1.594, 4.602, 0.32], [-3.188, 1.841, 0.32], [0.0, 1.841, 2.277], [-7.971, -0.92, 2.277], [-9.565, 1.841, 2.277], [-4.783, -0.92, 2.277], [-6.377, 1.841, 2.277], [-1.594, 4.602, 2.277], [-3.188, 1.841, 2.277], [-9.565, 0.0, 2.917], [-6.377, 0.0, 2.917], [-7.971, 2.761, 2.917], [-3.188, 0.0, 2.917], [-4.783, 2.761, 2.917], [0.0, 0.0, 2.917], [-1.594, 2.761, 2.917], [-9.566, -0.001, 4.879], [-6.379, -0.001, 4.879], [-7.972, 2.761, 4.879], [-3.19, -0.001, 4.878], [-4.785, 2.76, 4.879], [-0.001, -0.001, 4.878], [-1.596, 2.76, 4.878], [-0.001, 1.84, 5.502], [-7.972, -0.921, 5.503], [-9.566, 1.841, 5.501], [-4.784, -0.92, 5.501], [-6.378, 1.84, 5.503], [-1.596, 4.602, 5.5], [-3.19, 1.84, 5.501], [-1.597, 4.603, 7.465], [-9.568, 1.84, 7.468], [-4.785, -0.92, 7.468], [-0.003, 1.839, 7.469], [-3.192, 1.839, 7.468], [-6.38, 1.839, 7.472], [-7.974, -0.922, 7.472], [-9.568, 0.001, 8.081], [-1.598, 2.764, 8.079], [-4.785, 2.762, 8.081], [-7.976, 2.76, 8.084], [-6.378, -0.002, 8.085], [-0.004, -0.003, 8.082], [-3.19, -0.002, 8.082], [-1.6, 2.762, 10.05], [-4.786, 2.759, 10.055], [-9.573, -0.003, 10.057], [-3.192, -0.008, 10.059], [-7.977, 2.754, 10.063], [-0.006, 5.514, 10.058], [-6.382, -0.008, 10.064], [-3.19, 1.84, 10.674], [-0.009, 1.839, 10.671], [-6.38, 1.837, 10.687], [-7.978, -0.926, 10.693], [-9.577, 1.83, 10.719], [-4.78, -0.932, 10.722], [-1.6, 4.589, 10.736], [-3.025, 4.395, 13.093], [-0.236, 4.396, 13.095], [-5.811, -1.118, 13.143], [-8.609, 1.645, 13.158], [-8.599, -1.115, 13.2], [-5.819, 1.644, 13.2], [-0.233, 1.638, 13.216], [-3.027, 1.638, 13.224], [-1.626, 3.063, 15.051], [-1.626, 0.221, 15.052], [-4.421, 3.054, 15.057], [-4.423, 0.232, 15.058], [-10.012, 0.288, 15.058], [-10.01, 2.999, 15.059], [-7.203, 0.261, 15.064], [-7.202, 3.027, 15.063], [-8.608, -1.119, 16.913], [-0.238, 1.643, 16.916], [-3.022, 1.643, 16.89], [-5.809, 1.643, 16.931], [-8.603, 1.642, 16.928], [-0.237, 4.403, 16.964], [-3.025, 4.404, 16.949], [-5.815, -1.119, 16.956], [-9.988, 0.252, 18.802], [-1.654, 3.002, 18.808], [-4.398, 3.005, 18.808], [-7.227, 3.02, 18.802], [-9.99, 3.034, 18.802], [-1.652, 0.285, 18.809], [-4.399, 0.281, 18.81], [-7.225, 0.266, 18.803], [-8.608, -1.119, 20.692], [-0.242, 1.642, 20.664], [-3.026, 1.64, 20.738], [-5.812, 1.641, 20.661], [-8.604, 1.642, 20.689], [-0.233, 4.404, 20.632], [-3.026, 4.411, 20.686], [-5.82, -1.119, 20.633]]}, "structure_relaxed_in_r2scan": {"lattice_angstrom": [[0.0, 5.523, 0.0], [-11.159, -2.761, 0.0], [-1.436, 1.228, 36.225]], "species": ["Cu", "Cu", "Cu", "Cu", "Cu", "Cu", "Cu", "Cu", "Au", "Au", "Au", "Au", "Au", "Au", "Au", "Au", "Ga", "Ga", "Ga", "Ga", "Cu", "N", "N", "N", "N", "N", "N", "N", "Ga", "Ga", "Ga", "Ga", "Ga", "Ga", "Ga", "N", "N", "N", "N", "N", "N", "N", "Ga", "Ga", "Ga", "Ga", "Ga", "Ga", "Ga", "N", "N", "N", "N", "N", "N", "N", "Ga", "Ga", "Ga", "Ga", "Ga", "Ga", "Ga", "N", "N", "N", "N", "N", "N", "N", "Ga", "Ga", "Ga", "Ga", "Ga", "Ga", "Ga", "N", "N", "N", "N", "N", "N", "N", "Ga", "Ga", "Ga", "Ga", "Ga", "Ga", "Ga", "N", "N", "N", "N", "N", "N", "N", "Ga", "Ga", "Ga", "Ga", "Ga", "Ga", "Ga", "N", "N", "N", "N", "N", "N", "N", "Ga", "Ga", "Ga", "Ga", "Ga", "Ga", "Ga", "N", "N", "N", "N", "N", "N", "N", "Ga", "Ga", "Ga", "Ga", "Ga", "Ga", "Ga", "Au", "Au", "Au", "Au", "Au", "Au", "Au", "Au", "Cu", "Cu", "Cu", "Cu", "Cu", "Cu", "Cu", "Cu", "Au", "Au", "Au", "Au", "Au", "Au", "Au", "Au", "Cu", "Cu", "Cu", "Cu", "Cu", "Cu", "Cu", "Cu", "Au", "Au", "Au", "Au", "Au", "Au", "Au", "Au"], "cartesian_positions_angstrom": [[-3.062, 1.847, -13.714], [-0.124, 1.847, -13.714], [-5.728, 1.787, -13.708], [-8.615, -0.965, -13.71], [-5.708, -0.97, -13.669], [-8.635, 1.784, -13.668], [-3.089, 4.49, -13.654], [-0.095, 4.491, -13.654], [-1.591, 0.404, -12.077], [-7.172, 0.414, -11.868], [-7.172, 3.177, -11.882], [-1.591, 3.174, -11.738], [-4.393, 3.172, -11.662], [-9.951, 0.414, -11.666], [-9.947, -2.39, -11.651], [-4.392, 0.367, -11.656], [-6.073, 1.823, -10.016], [-8.274, -0.974, -10.016], [-3.003, 1.721, -9.96], [-0.185, 1.726, -9.961], [-1.605, 4.907, -9.823], [-8.002, -0.924, -8.156], [-6.346, 1.837, -8.155], [-3.176, 1.842, -8.076], [-0.013, 1.843, -8.077], [-4.781, -0.917, -8.071], [-9.568, 1.845, -8.072], [-1.595, 4.616, -7.975], [-8.011, 2.721, -7.514], [-6.339, -0.039, -7.516], [-4.769, 2.827, -7.473], [-9.579, 0.066, -7.475], [-3.234, -0.035, -7.444], [-11.115, 2.726, -7.445], [-1.595, 2.785, -7.418], [-9.567, -0.01, -5.508], [-6.397, 0.006, -5.534], [-7.951, 2.767, -5.534], [-3.194, 0.008, -5.476], [-4.781, 2.751, -5.507], [0.006, 0.008, -5.476], [-1.594, 2.761, -5.481], [0.005, 1.839, -4.866], [-7.971, -0.923, -4.885], [-9.552, 1.843, -4.891], [-4.796, -0.918, -4.891], [-6.377, 1.837, -4.885], [-1.594, 4.615, -4.873], [-3.193, 1.84, -4.866], [0.0, 1.841, -2.917], [-7.971, -0.92, -2.917], [-9.565, 1.841, -2.917], [-4.783, -0.92, -2.917], [-6.377, 1.841, -2.917], [-1.594, 4.602, -2.917], [-3.188, 1.841, -2.917], [-9.565, 0.0, -2.277], [-6.377, 0.0, -2.277], [-7.971, 2.761, -2.277], [-3.188, 0.0, -2.277], [-4.783, 2.761, -2.277], [0.0, 0.0, -2.277], [-1.594, 2.761, -2.277], [-9.565, 0.0, -0.32], [-6.377, 0.0, -0.32], [-7.971, 2.761, -0.32], [-3.188, 0.0, -0.32], [-4.783, 2.761, -0.32], [0.0, 0.0, -0.32], [-1.594, 2.761, -0.32], [0.0, 1.841, 0.32], [-7.971, -0.92, 0.32], [-9.565, 1.841, 0.32], [-4.783, -0.92, 0.32], [-6.377, 1.841, 0.32], [-1.594, 4.602, 0.32], [-3.188, 1.841, 0.32], [0.0, 1.841, 2.277], [-7.971, -0.92, 2.277], [-9.565, 1.841, 2.277], [-4.783, -0.92, 2.277], [-6.377, 1.841, 2.277], [-1.594, 4.602, 2.277], [-3.188, 1.841, 2.277], [-9.565, 0.0, 2.917], [-6.377, 0.0, 2.917], [-7.971, 2.761, 2.917], [-3.188, 0.0, 2.917], [-4.783, 2.761, 2.917], [0.0, 0.0, 2.917], [-1.594, 2.761, 2.917], [-9.566, -0.001, 4.877], [-6.378, -0.0, 4.876], [-7.972, 2.76, 4.876], [-3.189, -0.001, 4.875], [-4.784, 2.76, 4.876], [-0.0, -0.0, 4.876], [-1.595, 2.761, 4.876], [-0.001, 1.84, 5.508], [-7.972, -0.921, 5.507], [-9.566, 1.84, 5.506], [-4.784, -0.921, 5.506], [-6.378, 1.84, 5.508], [-1.595, 4.602, 5.505], [-3.189, 1.84, 5.506], [-1.596, 4.602, 7.463], [-9.567, 1.84, 7.465], [-4.784, -0.921, 7.464], [-0.002, 1.839, 7.467], [-3.189, 1.839, 7.465], [-6.378, 1.839, 7.467], [-7.972, -0.922, 7.466], [-9.566, 0.001, 8.098], [-1.596, 2.764, 8.096], [-4.784, 2.762, 8.096], [-7.974, 2.759, 8.1], [-6.377, -0.003, 8.1], [-0.002, -0.004, 8.101], [-3.189, -0.003, 8.1], [-1.596, 2.764, 10.053], [-4.78, 2.763, 10.054], [-9.569, 0.001, 10.056], [-3.19, -0.002, 10.061], [-7.972, 2.759, 10.061], [-0.003, 5.518, 10.064], [-6.379, -0.003, 10.062], [-3.189, 1.842, 10.699], [-0.002, 1.843, 10.698], [-6.378, 1.84, 10.71], [-7.971, -0.923, 10.724], [-9.572, 1.834, 10.745], [-4.776, -0.928, 10.749], [-1.6, 4.592, 10.764], [-3.025, 4.393, 13.1], [-0.242, 4.395, 13.1], [-5.806, -1.119, 13.143], [-8.623, 1.644, 13.166], [-8.59, -1.116, 13.198], [-5.836, 1.645, 13.198], [-0.229, 1.639, 13.218], [-3.035, 1.637, 13.227], [-1.628, 3.062, 15.056], [-1.625, 0.216, 15.046], [-4.421, 3.052, 15.059], [-4.432, 0.23, 15.051], [-10.02, 0.288, 15.06], [-10.012, 2.995, 15.057], [-7.206, 0.26, 15.062], [-7.196, 3.027, 15.063], [-8.614, -1.12, 16.891], [-0.241, 1.64, 16.904], [-3.024, 1.639, 16.872], [-5.811, 1.642, 16.919], [-8.603, 1.641, 16.915], [-0.238, 4.402, 16.959], [-3.028, 4.402, 16.933], [-5.82, -1.119, 16.948], [-9.982, 0.246, 18.793], [-1.663, 2.994, 18.803], [-4.393, 2.999, 18.803], [-7.235, 3.017, 18.791], [-9.98, 3.035, 18.795], [-1.659, 0.288, 18.796], [-4.393, 0.282, 18.798], [-7.236, 0.261, 18.798], [-8.61, -1.121, 20.706], [-0.242, 1.639, 20.651], [-3.03, 1.634, 20.756], [-5.814, 1.635, 20.651], [-8.606, 1.639, 20.698], [-0.234, 4.403, 20.617], [-3.026, 4.407, 20.682], [-5.823, -1.122, 20.617]]}}, {"contact_face": "(110)", "contact_strains_percent": [4.8, 3.3], "area_angstrom2": 61.6, "formula": "Au29Cu29Ga61N56", "electron_barrier_eV": 1.13, "hole_barrier_eV": 2.02, "interface_energy_J_per_m2": 1.37, "rough_electron_barrier_at_the_opposite_face_eV": 0.96, "k_mesh": [4, 4, 1], "largest_force_eV_per_angstrom": 0.083, "relaxation_settled": true, "thickest_mixed_layer_angstrom": 0.2, "contact_atoms": 58, "contact_atoms_over_3.6_angstrom_from_the_semiconductors": 40, "structure_from_the_learned_potential": {"lattice_angstrom": [[-1.594, 8.284, 0.0], [-6.377, -5.523, 0.0], [2.565, 4.09, 36.563]], "species": ["Au", "Cu", "Cu", "Au", "Au", "Cu", "Cu", "Au", "Cu", "Cu", "Cu", "Au", "Au", "Cu", "Au", "Au", "Ga", "Ga", "Cu", "Ga", "Ga", "Ga", "Cu", "N", "N", "N", "N", "N", "N", "N", "Ga", "Ga", "Ga", "Ga", "Ga", "Ga", "Ga", "N", "N", "N", "N", "N", "N", "N", "Ga", "Ga", "Ga", "Ga", "Ga", "Ga", "Ga", "N", "N", "N", "N", "N", "N", "N", "Ga", "Ga", "Ga", "Ga", "Ga", "Ga", "Ga", "N", "N", "N", "N", "N", "N", "N", "Ga", "Ga", "Ga", "Ga", "Ga", "Ga", "Ga", "N", "N", "N", "N", "N", "N", "N", "Ga", "Ga", "Ga", "Ga", "Ga", "Ga", "Ga", "N", "N", "N", "N", "N", "N", "N", "Ga", "Ga", "Ga", "Ga", "Ga", "Ga", "Ga", "N", "N", "N", "N", "N", "N", "N", "Ga", "Ga", "Ga", "Ga", "Ga", "Ga", "Ga", "N", "N", "N", "N", "N", "N", "N", "Ga", "Ga", "Ga", "Ga", "Ga", "Ga", "Ga", "Au", "Au", "Au", "Au", "Au", "Cu", "Cu", "Cu", "Cu", "Cu", "Cu", "Au", "Au", "Au", "Au", "Cu", "Au", "Au", "Au", "Au", "Cu", "Cu", "Cu", "Cu", "Au", "Au", "Au", "Au", "Cu", "Cu", "Cu", "Cu", "Au", "Au", "Au", "Au", "Cu", "Cu", "Cu", "Cu"], "cartesian_positions_angstrom": [[-4.419, -0.401, -13.856], [-6.638, 1.37, -13.81], [-5.815, -2.831, -13.78], [-5.09, 3.758, -13.809], [-1.67, 4.456, -13.79], [-3.013, 2.014, -13.761], [-3.757, 6.184, -13.735], [-0.864, 0.273, -13.744], [-6.934, 3.513, -11.995], [-2.731, 0.087, -11.89], [-6.182, -0.816, -11.888], [-4.016, -2.376, -11.855], [-4.943, 1.56, -11.795], [-3.39, 3.963, -11.751], [-1.175, 2.392, -11.738], [-1.883, 6.461, -11.656], [-1.567, 4.449, -10.1], [-3.107, 1.849, -10.049], [-4.445, -0.55, -10.042], [-4.95, 4.389, -10.001], [-6.625, 2.076, -9.992], [-1.84, -0.856, -9.952], [-5.928, -3.813, -9.9], [-1.588, 4.588, -8.167], [-3.175, 1.855, -8.109], [-4.762, -0.895, -8.115], [-6.405, 1.833, -8.095], [-4.784, 4.584, -8.089], [-1.602, -0.924, -8.063], [-6.357, -3.68, -8.023], [-6.357, -0.022, -7.502], [-4.783, -2.718, -7.461], [-3.177, 5.498, -7.473], [-1.564, 2.756, -7.463], [-4.788, 2.743, -7.445], [-3.214, 0.008, -7.424], [-0.008, 0.024, -7.412], [-4.77, -2.751, -5.502], [-6.382, -0.003, -5.538], [-3.183, 0.01, -5.491], [-4.784, 2.753, -5.513], [-0.002, -0.007, -5.483], [-1.595, 2.768, -5.515], [-3.183, 5.515, -5.53], [-6.368, -3.674, -4.867], [-1.588, 4.604, -4.865], [-4.786, -0.915, -4.864], [-6.378, 1.829, -4.862], [-1.596, -0.927, -4.858], [-3.18, 1.849, -4.856], [-4.782, 4.603, -4.866], [-6.377, -3.682, -2.917], [-1.594, 4.602, -2.917], [-4.783, -0.92, -2.917], [-6.377, 1.841, -2.917], [-1.594, -0.92, -2.917], [-3.188, 1.841, -2.917], [-4.783, 4.602, -2.917], [-4.783, -2.761, -2.277], [-6.377, 0.0, -2.277], [-3.188, 0.0, -2.277], [-4.783, 2.761, -2.277], [0.0, 0.0, -2.277], [-1.594, 2.761, -2.277], [-3.188, 5.522, -2.277], [-4.783, -2.761, -0.32], [-6.377, 0.0, -0.32], [-3.188, 0.0, -0.32], [-4.783, 2.761, -0.32], [0.0, 0.0, -0.32], [-1.594, 2.761, -0.32], [-3.188, 5.522, -0.32], [-6.377, -3.682, 0.32], [-1.594, 4.602, 0.32], [-4.783, -0.92, 0.32], [-6.377, 1.841, 0.32], [-1.594, -0.92, 0.32], [-3.188, 1.841, 0.32], [-4.783, 4.602, 0.32], [-6.377, -3.682, 2.277], [-1.594, 4.602, 2.277], [-4.783, -0.92, 2.277], [-6.377, 1.841, 2.277], [-1.594, -0.92, 2.277], [-3.188, 1.841, 2.277], [-4.783, 4.602, 2.277], [-4.783, -2.761, 2.917], [-6.377, 0.0, 2.917], [-3.188, 0.0, 2.917], [-4.783, 2.761, 2.917], [0.0, 0.0, 2.917], [-1.594, 2.761, 2.917], [-3.188, 5.522, 2.917], [-4.787, -2.762, 4.876], [-6.377, 0.001, 4.876], [-3.188, -0.002, 4.875], [-4.783, 2.76, 4.875], [-0.003, -0.0, 4.875], [-1.597, 2.758, 4.875], [-3.192, 5.525, 4.876], [-6.38, -3.684, 5.507], [-1.597, 4.602, 5.496], [-4.781, -0.92, 5.503], [-6.379, 1.845, 5.504], [-1.594, -0.918, 5.51], [-3.191, 1.837, 5.506], [-4.786, 4.602, 5.503], [-1.6, 4.601, 7.454], [-4.791, 4.601, 7.466], [-4.782, -0.919, 7.468], [-6.381, 1.849, 7.467], [-3.194, 1.83, 7.471], [-6.386, -3.686, 7.474], [-1.593, -0.915, 7.479], [-6.383, 0.005, 8.067], [-3.194, 5.522, 8.075], [-4.794, -2.759, 8.084], [-1.606, 2.763, 8.083], [-4.781, 2.76, 8.092], [-3.189, -0.006, 8.11], [-6.375, -5.522, 8.112], [-6.391, 0.015, 10.015], [-3.201, 5.516, 10.036], [-1.616, 2.769, 10.043], [-4.807, -2.757, 10.053], [-4.77, 2.761, 10.061], [-3.188, -0.021, 10.099], [-7.962, 2.759, 10.107], [-4.791, 4.602, 10.684], [-1.593, 4.61, 10.695], [-4.822, -0.91, 10.719], [-6.405, -3.665, 10.733], [-6.346, 1.827, 10.741], [-1.577, -0.95, 10.76], [-3.186, 1.829, 10.765], [-6.398, -1.526, 12.886], [-4.984, 0.995, 12.954], [-2.295, 5.843, 12.977], [-1.532, 1.53, 12.978], [-4.073, -3.246, 13.046], [-2.839, -0.811, 13.057], [-7.208, 2.683, 13.064], [-3.636, 3.327, 13.071], [-6.033, -3.574, 14.924], [-6.815, 0.575, 14.944], [-3.244, 1.276, 14.992], [-1.029, -0.457, 15.016], [-1.881, 3.7, 15.01], [-5.445, 2.976, 15.034], [-4.571, -1.131, 15.024], [-4.003, 5.412, 15.038], [-5.041, 0.918, 16.946], [-4.258, -3.215, 16.937], [-2.208, 5.771, 16.957], [-1.433, 1.623, 16.931], [-6.422, -1.49, 16.924], [-7.232, 2.656, 16.962], [-3.631, 3.346, 16.947], [-2.823, -0.796, 16.958], [-4.62, -1.132, 18.892], [-5.418, 3.005, 18.875], [-1.84, 3.686, 18.89], [-1.059, -0.448, 18.903], [-6.032, -3.553, 18.885], [-6.814, 0.583, 18.904], [-3.232, 1.277, 18.894], [-4.037, 5.417, 18.877], [-4.241, -3.197, 20.82], [-5.028, 0.935, 20.847], [-1.43, 1.615, 20.839], [-2.247, 5.762, 20.822], [-7.198, 2.658, 20.793], [-6.413, -1.477, 20.825], [-2.843, -0.786, 20.883], [-3.659, 3.342, 20.831]]}, "structure_relaxed_in_r2scan": {"lattice_angstrom": [[-1.594, 8.284, 0.0], [-6.377, -5.523, 0.0], [2.562, 4.117, 36.506]], "species": ["Au", "Cu", "Cu", "Au", "Au", "Cu", "Cu", "Au", "Cu", "Cu", "Cu", "Au", "Au", "Cu", "Au", "Au", "Ga", "Ga", "Cu", "Ga", "Ga", "Ga", "Cu", "N", "N", "N", "N", "N", "N", "N", "Ga", "Ga", "Ga", "Ga", "Ga", "Ga", "Ga", "N", "N", "N", "N", "N", "N", "N", "Ga", "Ga", "Ga", "Ga", "Ga", "Ga", "Ga", "N", "N", "N", "N", "N", "N", "N", "Ga", "Ga", "Ga", "Ga", "Ga", "Ga", "Ga", "N", "N", "N", "N", "N", "N", "N", "Ga", "Ga", "Ga", "Ga", "Ga", "Ga", "Ga", "N", "N", "N", "N", "N", "N", "N", "Ga", "Ga", "Ga", "Ga", "Ga", "Ga", "Ga", "N", "N", "N", "N", "N", "N", "N", "Ga", "Ga", "Ga", "Ga", "Ga", "Ga", "Ga", "N", "N", "N", "N", "N", "N", "N", "Ga", "Ga", "Ga", "Ga", "Ga", "Ga", "Ga", "N", "N", "N", "N", "N", "N", "N", "Ga", "Ga", "Ga", "Ga", "Ga", "Ga", "Ga", "Au", "Au", "Au", "Au", "Au", "Cu", "Cu", "Cu", "Cu", "Cu", "Cu", "Au", "Au", "Au", "Au", "Cu", "Au", "Au", "Au", "Au", "Cu", "Cu", "Cu", "Cu", "Au", "Au", "Au", "Au", "Cu", "Cu", "Cu", "Cu", "Au", "Au", "Au", "Au", "Cu", "Cu", "Cu", "Cu"], "cartesian_positions_angstrom": [[-4.43, -0.418, -13.858], [-6.632, 1.357, -13.839], [-5.816, -2.839, -13.797], [-5.068, 3.727, -13.811], [-1.701, 4.453, -13.79], [-3.021, 1.989, -13.768], [-3.762, 6.185, -13.709], [-0.861, 0.257, -13.741], [-6.93, 3.534, -12.021], [-2.731, 0.062, -11.886], [-6.205, -0.866, -11.892], [-4.039, -2.398, -11.865], [-4.965, 1.495, -11.798], [-3.424, 3.964, -11.753], [-1.2, 2.391, -11.766], [-1.811, 6.492, -11.654], [-1.661, 4.444, -10.105], [-3.12, 1.833, -10.07], [-4.436, -0.601, -10.044], [-4.954, 4.394, -9.988], [-6.586, 2.145, -9.985], [-1.8, -0.848, -9.954], [-5.952, -3.773, -9.918], [-1.59, 4.588, -8.171], [-3.177, 1.857, -8.12], [-4.764, -0.895, -8.114], [-6.402, 1.839, -8.091], [-4.785, 4.596, -8.071], [-1.6, -0.918, -8.057], [-6.358, -3.678, -8.026], [-6.359, -0.018, -7.517], [-4.788, -2.716, -7.466], [-3.175, 5.505, -7.47], [-1.565, 2.755, -7.471], [-4.785, 2.75, -7.447], [-3.216, 0.01, -7.435], [-0.004, 0.028, -7.416], [-4.772, -2.75, -5.5], [-6.381, -0.003, -5.538], [-3.185, 0.012, -5.494], [-4.784, 2.755, -5.508], [-0.001, -0.003, -5.48], [-1.596, 2.768, -5.514], [-3.183, 5.519, -5.522], [-6.37, -3.672, -4.871], [-1.588, 4.604, -4.87], [-4.787, -0.914, -4.87], [-6.379, 1.828, -4.868], [-1.596, -0.924, -4.864], [-3.182, 1.849, -4.861], [-4.784, 4.605, -4.871], [-6.377, -3.682, -2.917], [-1.594, 4.602, -2.917], [-4.783, -0.92, -2.917], [-6.377, 1.841, -2.917], [-1.594, -0.92, -2.917], [-3.188, 1.841, -2.917], [-4.783, 4.602, -2.917], [-4.783, -2.761, -2.277], [-6.377, 0.0, -2.277], [-3.188, 0.0, -2.277], [-4.783, 2.761, -2.277], [0.0, 0.0, -2.277], [-1.594, 2.761, -2.277], [-3.188, 5.522, -2.277], [-4.783, -2.761, -0.32], [-6.377, 0.0, -0.32], [-3.188, 0.0, -0.32], [-4.783, 2.761, -0.32], [0.0, 0.0, -0.32], [-1.594, 2.761, -0.32], [-3.188, 5.522, -0.32], [-6.377, -3.682, 0.32], [-1.594, 4.602, 0.32], [-4.783, -0.92, 0.32], [-6.377, 1.841, 0.32], [-1.594, -0.92, 0.32], [-3.188, 1.841, 0.32], [-4.783, 4.602, 0.32], [-6.377, -3.682, 2.277], [-1.594, 4.602, 2.277], [-4.783, -0.92, 2.277], [-6.377, 1.841, 2.277], [-1.594, -0.92, 2.277], [-3.188, 1.841, 2.277], [-4.783, 4.602, 2.277], [-4.783, -2.761, 2.917], [-6.377, 0.0, 2.917], [-3.188, 0.0, 2.917], [-4.783, 2.761, 2.917], [0.0, 0.0, 2.917], [-1.594, 2.761, 2.917], [-3.188, 5.522, 2.917], [-4.787, -2.763, 4.872], [-6.375, 0.001, 4.872], [-3.186, -0.003, 4.871], [-4.782, 2.759, 4.871], [-0.001, -0.001, 4.87], [-1.597, 2.757, 4.871], [-3.191, 5.525, 4.872], [-6.38, -3.686, 5.511], [-1.595, 4.6, 5.497], [-4.779, -0.921, 5.507], [-6.378, 1.844, 5.508], [-1.593, -0.917, 5.514], [-3.19, 1.835, 5.511], [-4.786, 4.6, 5.504], [-1.598, 4.6, 7.446], [-4.791, 4.598, 7.458], [-4.777, -0.92, 7.463], [-6.378, 1.85, 7.464], [-3.192, 1.828, 7.468], [-6.385, -3.689, 7.47], [-1.589, -0.915, 7.476], [-6.38, 0.002, 8.073], [-3.192, 5.519, 8.079], [-4.793, -2.762, 8.093], [-1.604, 2.763, 8.094], [-4.777, 2.758, 8.103], [-3.185, -0.008, 8.128], [-6.372, -5.524, 8.128], [-6.39, 0.016, 10.012], [-3.208, 5.511, 10.024], [-1.619, 2.778, 10.042], [-4.812, -2.757, 10.049], [-4.768, 2.761, 10.063], [-3.184, -0.019, 10.11], [-7.96, 2.758, 10.118], [-4.795, 4.603, 10.701], [-1.597, 4.619, 10.711], [-4.822, -0.911, 10.739], [-6.411, -3.66, 10.756], [-6.337, 1.823, 10.753], [-1.573, -0.961, 10.779], [-3.181, 1.833, 10.799], [-6.401, -1.557, 12.87], [-4.999, 0.955, 12.944], [-2.299, 5.824, 12.986], [-1.523, 1.518, 12.98], [-4.062, -3.248, 13.062], [-2.837, -0.806, 13.078], [-7.214, 2.663, 13.083], [-3.633, 3.286, 13.068], [-6.036, -3.58, 14.927], [-6.818, 0.579, 14.95], [-3.252, 1.276, 14.991], [-1.037, -0.466, 15.014], [-1.87, 3.708, 15.009], [-5.45, 2.965, 15.023], [-4.588, -1.135, 15.017], [-3.998, 5.402, 15.064], [-5.042, 0.916, 16.933], [-4.273, -3.224, 16.918], [-2.193, 5.77, 16.953], [-1.436, 1.631, 16.911], [-6.418, -1.488, 16.913], [-7.239, 2.658, 16.948], [-3.634, 3.339, 16.912], [-2.829, -0.803, 16.924], [-4.613, -1.136, 18.852], [-5.408, 3.003, 18.833], [-1.85, 3.684, 18.848], [-1.074, -0.444, 18.854], [-6.032, -3.563, 18.851], [-6.81, 0.592, 18.886], [-3.23, 1.28, 18.858], [-4.044, 5.412, 18.832], [-4.261, -3.186, 20.776], [-5.019, 0.94, 20.81], [-1.41, 1.618, 20.802], [-2.261, 5.764, 20.767], [-7.201, 2.65, 20.722], [-6.418, -1.474, 20.776], [-2.843, -0.768, 20.846], [-3.666, 3.347, 20.79]]}}, {"contact_face": "(100)", "contact_strains_percent": [6.7, -4.3], "area_angstrom2": 61.6, "formula": "Au30Cu25Ga60N56", "electron_barrier_eV": 1.1, "hole_barrier_eV": 2.05, "interface_energy_J_per_m2": 1.48, "rough_electron_barrier_at_the_opposite_face_eV": 2.13, "k_mesh": [6, 2, 1], "largest_force_eV_per_angstrom": 0.08, "relaxation_settled": true, "thickest_mixed_layer_angstrom": 0.2, "contact_atoms": 55, "contact_atoms_over_3.6_angstrom_from_the_semiconductors": 38, "structure_from_the_learned_potential": {"lattice_angstrom": [[0.0, 5.523, 0.0], [-11.159, -2.761, 0.0], [0.709, -1.453, 35.832]], "species": ["Au", "Au", "Au", "Au", "Au", "Au", "Cu", "Cu", "Cu", "Cu", "Cu", "Cu", "Au", "Au", "Au", "Au", "Au", "Au", "Ga", "Ga", "Ga", "Ga", "Cu", "N", "N", "N", "N", "N", "N", "N", "Ga", "Ga", "Ga", "Ga", "Ga", "Ga", "Ga", "N", "N", "N", "N", "N", "N", "N", "Ga", "Ga", "Ga", "Ga", "Ga", "Ga", "Ga", "N", "N", "N", "N", "N", "N", "N", "Ga", "Ga", "Ga", "Ga", "Ga", "Ga", "Ga", "N", "N", "N", "N", "N", "N", "N", "Ga", "Ga", "Ga", "Ga", "Ga", "Ga", "Ga", "N", "N", "N", "N", "N", "N", "N", "Ga", "Ga", "Ga", "Ga", "Ga", "Ga", "Ga", "N", "N", "N", "N", "N", "N", "N", "Ga", "Ga", "Ga", "Ga", "Ga", "Ga", "Ga", "N", "N", "N", "N", "N", "N", "N", "Ga", "Ga", "Ga", "Ga", "Ga", "Ga", "Ga", "N", "N", "N", "N", "N", "N", "N", "Ga", "Ga", "Ga", "Ga", "Ga", "Ga", "Ga", "Au", "Au", "Au", "Au", "Au", "Au", "Cu", "Cu", "Cu", "Cu", "Cu", "Cu", "Au", "Au", "Au", "Au", "Au", "Au", "Cu", "Cu", "Cu", "Cu", "Cu", "Cu", "Au", "Au", "Au", "Au", "Au", "Au", "Cu", "Cu", "Cu", "Cu", "Cu", "Cu"], "cartesian_positions_angstrom": [[-8.918, 3.145, -14.176], [-8.92, 0.387, -14.173], [-5.16, 3.146, -14.174], [-1.452, 3.146, -14.173], [-5.158, 0.384, -14.167], [-1.456, 0.384, -14.166], [-7.048, 1.764, -12.812], [-7.029, -0.989, -12.803], [-10.746, -0.997, -12.751], [-3.313, 1.772, -12.732], [-3.307, 4.519, -12.739], [-10.769, 1.776, -12.696], [-8.89, 3.137, -11.266], [-8.888, 0.402, -11.26], [-1.447, 3.176, -11.267], [-5.159, 3.183, -11.266], [-5.108, 0.352, -11.242], [-1.507, 0.349, -11.244], [-3.284, 1.822, -10.024], [-10.874, -1.034, -9.981], [-6.834, 1.742, -9.953], [-7.188, -1.008, -9.892], [-10.711, 1.768, -9.84], [-3.206, 1.844, -8.14], [-11.103, -0.929, -8.09], [-7.88, -0.922, -8.074], [-6.45, 1.831, -8.07], [-9.621, 1.848, -8.095], [-1.55, 4.613, -8.1], [-4.81, -0.907, -8.056], [-3.179, -0.061, -7.555], [-1.579, 2.805, -7.524], [-4.813, 2.81, -7.505], [-9.512, 0.034, -7.485], [-8.049, 2.76, -7.442], [-0.032, 5.513, -7.397], [-6.303, 0.005, -7.365], [-9.554, -0.003, -5.522], [-6.379, 0.011, -5.443], [-7.981, 2.766, -5.496], [-3.181, -0.002, -5.537], [-4.785, 2.748, -5.526], [0.003, 0.008, -5.46], [-1.592, 2.75, -5.542], [-0.002, 1.851, -4.874], [-7.973, -0.918, -4.86], [-9.568, 1.837, -4.865], [-4.761, -0.925, -4.885], [-6.374, 1.856, -4.862], [-1.606, 4.596, -4.887], [-3.185, 1.826, -4.895], [0.0, 1.841, -2.917], [-7.971, -0.92, -2.917], [-9.565, 1.841, -2.917], [-4.783, -0.92, -2.917], [-6.377, 1.841, -2.917], [-1.594, 4.602, -2.917], [-3.188, 1.841, -2.917], [-9.565, 0.0, -2.277], [-6.377, 0.0, -2.277], [-7.971, 2.761, -2.277], [-3.188, 0.0, -2.277], [-4.783, 2.761, -2.277], [0.0, 0.0, -2.277], [-1.594, 2.761, -2.277], [-9.565, 0.0, -0.32], [-6.377, 0.0, -0.32], [-7.971, 2.761, -0.32], [-3.188, 0.0, -0.32], [-4.783, 2.761, -0.32], [0.0, 0.0, -0.32], [-1.594, 2.761, -0.32], [0.0, 1.841, 0.32], [-7.971, -0.92, 0.32], [-9.565, 1.841, 0.32], [-4.783, -0.92, 0.32], [-6.377, 1.841, 0.32], [-1.594, 4.602, 0.32], [-3.188, 1.841, 0.32], [0.0, 1.841, 2.277], [-7.971, -0.92, 2.277], [-9.565, 1.841, 2.277], [-4.783, -0.92, 2.277], [-6.377, 1.841, 2.277], [-1.594, 4.602, 2.277], [-3.188, 1.841, 2.277], [-9.565, 0.0, 2.917], [-6.377, 0.0, 2.917], [-7.971, 2.761, 2.917], [-3.188, 0.0, 2.917], [-4.783, 2.761, 2.917], [0.0, 0.0, 2.917], [-1.594, 2.761, 2.917], [-9.568, -0.002, 4.878], [-6.378, -0.003, 4.876], [-7.973, 2.763, 4.877], [-3.188, -0.002, 4.879], [-4.782, 2.762, 4.877], [-0.001, -0.0, 4.879], [-1.595, 2.761, 4.879], [-0.003, 1.84, 5.508], [-7.973, -0.918, 5.505], [-9.566, 1.84, 5.5], [-4.782, -0.918, 5.506], [-6.377, 1.839, 5.493], [-1.593, 4.601, 5.508], [-3.189, 1.84, 5.502], [-6.379, 1.837, 7.451], [-9.561, 1.837, 7.462], [-3.198, 1.837, 7.466], [-7.975, -0.914, 7.473], [-4.782, -0.916, 7.474], [-1.587, 4.599, 7.476], [-0.01, 1.838, 7.477], [-7.965, 2.76, 8.067], [-4.796, 2.76, 8.072], [-6.378, 0.008, 8.091], [-11.146, 2.756, 8.092], [-9.578, 0.002, 8.092], [-1.612, 2.757, 8.094], [-3.179, 0.0, 8.093], [-7.951, 2.765, 10.022], [-4.819, 2.761, 10.031], [-11.116, 2.746, 10.065], [-1.645, 2.744, 10.068], [-9.598, -0.004, 10.07], [-3.16, -0.008, 10.069], [-6.378, 0.01, 10.074], [-7.982, -0.919, 10.668], [-4.775, -0.921, 10.674], [-6.389, 1.836, 10.751], [-0.033, 1.83, 10.704], [-1.565, 4.59, 10.709], [-9.519, 1.832, 10.727], [-3.243, 1.83, 10.723], [-8.193, 1.7, 13.004], [-4.458, 1.702, 13.025], [-0.808, 4.468, 13.117], [-0.688, 1.707, 13.131], [-8.171, -1.061, 13.151], [-4.498, -1.058, 13.15], [-6.33, 0.352, 14.499], [-6.329, 3.038, 14.504], [-2.618, 0.342, 14.51], [-10.035, 0.347, 14.508], [-10.033, -2.476, 14.511], [-2.62, 3.055, 14.512], [-8.177, 1.692, 15.935], [-4.479, 1.693, 15.938], [-0.743, 4.455, 15.95], [-0.749, 1.693, 15.953], [-8.184, -1.069, 15.957], [-4.47, -1.068, 15.957], [-6.328, 3.072, 17.386], [-10.043, -2.451, 17.377], [-2.611, 0.315, 17.375], [-6.328, 0.315, 17.384], [-10.043, 0.316, 17.375], [-2.611, 3.073, 17.375], [-4.465, 1.693, 18.803], [-8.189, 1.693, 18.803], [-0.751, 4.455, 18.8], [-4.468, -1.068, 18.809], [-8.188, -1.068, 18.809], [-0.745, 1.693, 18.799], [-6.329, 3.074, 20.24], [-10.056, -2.45, 20.238], [-2.601, 0.313, 20.237], [-6.327, 0.313, 20.244], [-10.056, 0.315, 20.229], [-2.599, 3.074, 20.226]]}, "structure_relaxed_in_r2scan": {"lattice_angstrom": [[0.0, 5.523, 0.0], [-11.159, -2.761, 0.0], [0.721, -1.455, 35.79]], "species": ["Au", "Au", "Au", "Au", "Au", "Au", "Cu", "Cu", "Cu", "Cu", "Cu", "Cu", "Au", "Au", "Au", "Au", "Au", "Au", "Ga", "Ga", "Ga", "Ga", "Cu", "N", "N", "N", "N", "N", "N", "N", "Ga", "Ga", "Ga", "Ga", "Ga", "Ga", "Ga", "N", "N", "N", "N", "N", "N", "N", "Ga", "Ga", "Ga", "Ga", "Ga", "Ga", "Ga", "N", "N", "N", "N", "N", "N", "N", "Ga", "Ga", "Ga", "Ga", "Ga", "Ga", "Ga", "N", "N", "N", "N", "N", "N", "N", "Ga", "Ga", "Ga", "Ga", "Ga", "Ga", "Ga", "N", "N", "N", "N", "N", "N", "N", "Ga", "Ga", "Ga", "Ga", "Ga", "Ga", "Ga", "N", "N", "N", "N", "N", "N", "N", "Ga", "Ga", "Ga", "Ga", "Ga", "Ga", "Ga", "N", "N", "N", "N", "N", "N", "N", "Ga", "Ga", "Ga", "Ga", "Ga", "Ga", "Ga", "N", "N", "N", "N", "N", "N", "N", "Ga", "Ga", "Ga", "Ga", "Ga", "Ga", "Ga", "Au", "Au", "Au", "Au", "Au", "Au", "Cu", "Cu", "Cu", "Cu", "Cu", "Cu", "Au", "Au", "Au", "Au", "Au", "Au", "Cu", "Cu", "Cu", "Cu", "Cu", "Cu", "Au", "Au", "Au", "Au", "Au", "Au", "Cu", "Cu", "Cu", "Cu", "Cu", "Cu"], "cartesian_positions_angstrom": [[-8.92, 3.143, -14.159], [-8.926, 0.387, -14.16], [-5.184, 3.146, -14.162], [-1.469, 3.145, -14.176], [-5.178, 0.384, -14.155], [-1.469, 0.383, -14.172], [-7.075, 1.76, -12.806], [-7.043, -0.989, -12.795], [-10.756, -1.001, -12.772], [-3.323, 1.769, -12.735], [-3.314, 4.522, -12.737], [-10.786, 1.773, -12.721], [-8.937, 3.128, -11.254], [-8.951, 0.396, -11.26], [-1.45, 3.177, -11.288], [-5.157, 3.183, -11.278], [-5.114, 0.36, -11.253], [-1.497, 0.362, -11.27], [-3.278, 1.843, -10.028], [-10.888, -1.035, -9.978], [-6.846, 1.752, -9.958], [-7.208, -0.998, -9.907], [-10.789, 1.756, -9.781], [-3.199, 1.841, -8.142], [-11.099, -0.929, -8.086], [-7.877, -0.925, -8.078], [-6.45, 1.826, -8.075], [-9.625, 1.845, -8.088], [-1.528, 4.603, -8.099], [-4.798, -0.916, -8.052], [-3.17, -0.067, -7.569], [-1.575, 2.796, -7.519], [-4.813, 2.801, -7.508], [-9.504, 0.032, -7.484], [-8.045, 2.758, -7.445], [-0.022, 5.518, -7.382], [-6.298, -0.0, -7.374], [-9.55, -0.002, -5.518], [-6.374, 0.008, -5.446], [-7.979, 2.765, -5.496], [-3.176, -0.002, -5.541], [-4.784, 2.745, -5.526], [0.004, 0.01, -5.449], [-1.59, 2.751, -5.536], [0.001, 1.854, -4.873], [-7.969, -0.919, -4.862], [-9.564, 1.837, -4.865], [-4.758, -0.927, -4.89], [-6.372, 1.852, -4.865], [-1.606, 4.597, -4.886], [-3.185, 1.825, -4.897], [0.0, 1.841, -2.917], [-7.971, -0.92, -2.917], [-9.565, 1.841, -2.917], [-4.783, -0.92, -2.917], [-6.377, 1.841, -2.917], [-1.594, 4.602, -2.917], [-3.188, 1.841, -2.917], [-9.565, 0.0, -2.277], [-6.377, 0.0, -2.277], [-7.971, 2.761, -2.277], [-3.188, 0.0, -2.277], [-4.783, 2.761, -2.277], [0.0, 0.0, -2.277], [-1.594, 2.761, -2.277], [-9.565, 0.0, -0.32], [-6.377, 0.0, -0.32], [-7.971, 2.761, -0.32], [-3.188, 0.0, -0.32], [-4.783, 2.761, -0.32], [0.0, 0.0, -0.32], [-1.594, 2.761, -0.32], [0.0, 1.841, 0.32], [-7.971, -0.92, 0.32], [-9.565, 1.841, 0.32], [-4.783, -0.92, 0.32], [-6.377, 1.841, 0.32], [-1.594, 4.602, 0.32], [-3.188, 1.841, 0.32], [0.0, 1.841, 2.277], [-7.971, -0.92, 2.277], [-9.565, 1.841, 2.277], [-4.783, -0.92, 2.277], [-6.377, 1.841, 2.277], [-1.594, 4.602, 2.277], [-3.188, 1.841, 2.277], [-9.565, 0.0, 2.917], [-6.377, 0.0, 2.917], [-7.971, 2.761, 2.917], [-3.188, 0.0, 2.917], [-4.783, 2.761, 2.917], [0.0, 0.0, 2.917], [-1.594, 2.761, 2.917], [-9.569, -0.001, 4.875], [-6.377, -0.002, 4.872], [-7.973, 2.764, 4.874], [-3.187, -0.001, 4.876], [-4.783, 2.764, 4.874], [-0.001, 0.001, 4.876], [-1.596, 2.762, 4.876], [-0.004, 1.841, 5.512], [-7.973, -0.916, 5.508], [-9.566, 1.84, 5.503], [-4.782, -0.917, 5.51], [-6.378, 1.84, 5.496], [-1.593, 4.602, 5.512], [-3.19, 1.84, 5.505], [-6.379, 1.838, 7.444], [-9.562, 1.84, 7.456], [-3.199, 1.839, 7.46], [-7.976, -0.91, 7.468], [-4.78, -0.912, 7.47], [-1.587, 4.602, 7.472], [-0.011, 1.842, 7.473], [-7.965, 2.763, 8.077], [-4.797, 2.762, 8.084], [-6.378, 0.01, 8.104], [-11.145, 2.76, 8.105], [-9.578, 0.005, 8.105], [-1.614, 2.759, 8.107], [-3.178, 0.002, 8.107], [-7.95, 2.78, 10.02], [-4.82, 2.775, 10.032], [-11.112, 2.76, 10.065], [-1.646, 2.757, 10.068], [-9.596, 0.008, 10.07], [-3.157, 0.003, 10.072], [-6.376, 0.018, 10.072], [-7.981, -0.905, 10.694], [-4.774, -0.906, 10.7], [-6.39, 1.847, 10.764], [-0.032, 1.846, 10.726], [-1.56, 4.603, 10.729], [-9.515, 1.846, 10.74], [-3.244, 1.843, 10.735], [-8.171, 1.682, 12.995], [-4.472, 1.678, 13.02], [-0.802, 4.448, 13.119], [-0.676, 1.692, 13.138], [-8.169, -1.077, 13.164], [-4.498, -1.078, 13.164], [-6.332, 0.343, 14.521], [-6.328, 3.027, 14.523], [-2.615, 0.335, 14.51], [-10.032, 0.343, 14.522], [-10.027, -2.495, 14.514], [-2.622, 3.041, 14.523], [-8.183, 1.687, 15.941], [-4.469, 1.683, 15.941], [-0.757, 4.45, 15.948], [-0.743, 1.686, 15.952], [-8.187, -1.076, 15.967], [-4.47, -1.076, 15.966], [-6.325, 3.064, 17.365], [-10.043, -2.457, 17.364], [-2.613, 0.311, 17.366], [-6.33, 0.31, 17.37], [-10.047, 0.318, 17.365], [-2.61, 3.062, 17.363], [-4.471, 1.688, 18.79], [-8.184, 1.692, 18.791], [-0.75, 4.453, 18.78], [-4.468, -1.074, 18.796], [-8.187, -1.071, 18.794], [-0.749, 1.688, 18.779], [-6.33, 3.075, 20.228], [-10.052, -2.453, 20.208], [-2.609, 0.311, 20.213], [-6.327, 0.306, 20.221], [-10.052, 0.311, 20.202], [-2.606, 3.07, 20.2]]}}], "notes_on_the_results": {"known_limit": "This design's search didn't favour stoichiometric faces.", "notes": ["the chemical potentials given are in the middle of the range that the two crystals allow; the search could add or remove atoms at those, as if from a reservoir, and the interface energy includes what that gained; had the two crystals been their only source, with pure elements left over, the same cells would give about 1.8 J/m², or less if those elements reacted in turn"]}, "run_times": ["structure search with the learned potential PET-MAD, 5 runs (73 to 196 atoms): 356 to 1,068 s each on 16 vCPUs (AMD EPYC).", "r²SCAN relaxation in our DFT code, 4 runs (73 to 175 atoms): 180 to 332 s each on 16 vCPUs (AMD EPYC).", "r²SCAN single point in our DFT code (73 atoms): 190 s on 16 vCPUs (AMD EPYC).", "r²SCAN single point in our DFT code, 3 runs (171 to 175 atoms): 355 to 415 s each on 16 vCPUs (AMD EPYC)."]}